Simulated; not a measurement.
{"formula": "CaAuSn", "space_group": "F-43m", "property": "barrier to an atom's migration", "of": {"atom": "Au", "mechanism": "interstitial", "path": "the easiest"}, "method": {"name": "r²SCAN in a supercell, on paths from nudged elastic bands in the learned potential PET-MAD", "program": "The DFT code, with UPET 0.3.1 and ASE 3.30 for the paths", "known_error": ""}, "notes": ["The barrier is the least energy, above the lowest form of one isolated interstitial, at which the hops that were found join into an endless path. The energy to make the interstitial, its binding to other defects, and zero-point motion are left out.", "The supercell has 48 atoms and repeats every 11.8 Å, with the crystal's lattice held. The interstitial is neutral, since the crystal is a metal.", "The potential's own figures, the hops' lengths and the size corrections come from structures that the learned potential PET-MAD relaxed and DFT didn't. The potential was trained on r²SCAN.", "Each energy has its own size correction, for the strain between the defect and its periodic copies, which the potential finds in a cell of 192 atoms.", "The search follows a limited number of forms and hops, and can miss a lower path.", "Fixed settings of the search for hops, unless a run says otherwise: BFGS relaxes the defect's forms to 0.015 eV/Å or for 150 steps, whichever comes first. Each hop is first relaxed halfway along, in up to 5 of the roomiest ways past the atoms in between. Only hops that may bear on a barrier, and a few more, get a band, by one of those ways. Another way gets one only if its middle lies below that band's top, so a lower way can be missed. A band starts with 5 to 9 images between its ends, and has springs of 1 eV/Å² and the improved tangent. FIRE moves it to 0.3 eV/Å or for 25 steps, and then, with its top image climbing and looser limits for the others, to 0.04 eV/Å or for 80 steps. A band that passes a resting place is split there. A top image that hasn't settled is then moved on its own, by BFGS. A hop is given up if its ends relax to other places, if over 0.12 eV/Å is left on its top image, or if an atom jumps over 2.2 Å between images. In a larger cell BFGS relaxes each form and saddle to 0.01 eV/Å or for 110 steps, with a saddle kept from moving along its unstable mode, or along its band if none is found. It counts as lost there if its fastest atom's distance to one of its 4 nearest neighbours changes by over 0.3 Å. Any band still running 120 minutes into the search is stopped, and so is any relaxation at 180 minutes.", "Fixed settings of the denser bands in PET-MAD: up to 12 hops that still have no saddle, and may decide the easiest path or the barrier that was asked for, get such bands from two starts, and keep the lower. Those have 7 to 35 images between their ends, whatever number the run has set, and springs of 5 eV/Å². FIRE moves them whole for up to 250 steps, and only then do their top images climb, by BFGS. They are given up 220 minutes into the search, and in this potential the search's other two limits on time are 180 minutes longer than usual.", "Fixed settings of DFT's correction of a hop: it takes up to 10 quasi-Newton steps, which start from the potential's force constants and move no atom over 0.2 Å. They end once the next is predicted to change the energy by under 0.02 eV, or 0.06 after the last that is allowed, and that change is added. A saddle whose first forces reach 0.15 eV/Å (rms) is also tested by a step off it, if any step is left.", "The values leave out spin–orbit coupling."], "structure": {"cell": {"a": 6.785}, "sites": [["Ca", "4a", 0, 0, 0], ["Au", "4c", 0.25, 0.25, 0.25], ["Sn", "4b", 0.5, 0.5, 0.5]], "relaxed_in": "r²SCAN", "starting_structure": "a calculated one from the Open Quantum Materials Database"}, "values": {"barrier_eV": 1.22, "path_crosses_the_crystal": "in all three directions", "hops_calculated_in_DFT": [{"between": "two like interstitial sites", "length_Å": 4.8, "direction": "along ⟨110⟩", "saddle_above_the_lowest_form_eV": 1.22}, {"between": "two like interstitial sites", "atoms_move_in_step": false, "atoms_move_by_Å": [3.39, 3.39], "saddle_above_the_lowest_form_eV": 1.26}], "neighbours_of_the_moving_atom": {"at_the_limiting_saddle": "1 Sn at 2.68 Å, 3 Au at 2.78 to 2.96 Å and 3 Ca at 2.89 to 3.25 Å", "nearest_other_atom_there": "Sn at 3.74 Å"}, "size_correction_in_the_barrier_eV": -0.03, "by_the_learned_potential_alone": {"barrier_eV": 1.36, "energies_along_the_limiting_hop_without_size_correction_eV": [0.0, 0.44, 1.09, 1.39, 1.17, 0.96, 1.16, 1.39, 1.11, 0.45, 0.0], "limiting_hop_bows_by_Å": 1.6}}, "ground_state": {"method": "r²SCAN", "program": "dft", "energy_above_hull_meV_per_atom": 90, "magnetic_order": "none"}, "notes_on_the_results": {"notes": ["As the potential relaxes it, without DFT, the interstitial is at (0.25, 0.25, 0.75), with 4 Sn at 2.92 Å, 4 Ca at 3.05 Å and 6 Au at 3.41 Å.", "For the interstitial, DFT's energy is that of a structure which the potential relaxed and DFT didn't, since DFT's forces on it were already small.", "In the potential, and before any correction for the cell's size, the limiting hop has a resting place on the way, 0.43 eV below the saddle.", "On the potential's interstitial and saddle, r²SCAN found forces of 0.05 eV/Å (rms). Relaxing the saddle in r²SCAN moved atoms by up to 0.10 Å. That took 1 step for the saddle.", "Of 3 candidate hops, the potential has a finished band for 2. Those with no finished band include one in which 2 atoms move, by 3.39 and 3.39 Å, whose roughly relaxed middle lies at 2.06 eV.", "In the supercell the potential has 1.39 eV for the saddle that limits its own easiest path, and on the same structures, with no atom moved, a second potential, PET-OMat, has 1.08 eV.", "The remaining notes are on the crystal's structure and ground state.", "The crystal lies 90 meV per atom above another structure of this formula, a measured one (COD 1510063) in space group Pnma."]}, "run_times": {"this_property": ["The learned potential PET-MAD, relaxations and nudged elastic bands for an interstitial's hops, then single points of the smaller cell in PET-OMat (49 atoms, at least 2 paths, minima and saddles relaxed again with 193 atoms): 3.6 min on 16 vCPUs (AMD EPYC).", "The learned potential PET-MAD, finite-difference Hessian to precondition DFT's steps, 3 runs (49 atoms): 20 to 25 s each on 4 vCPUs (AMD EPYC), summing to 70 s.", "r²SCAN single point, 5 runs (49 atoms, 4×4×4 k-mesh): 85 s to 3.2 min each on 16 vCPUs, summing to 11 min.", "Together these used 4.1 vCPU-hours."]}}